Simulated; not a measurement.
{"formula": "Sr5Zn3", "space_group": "P4/mmm", "property": "plasma frequency and Fermi velocity", "method": {"name": "r²SCAN", "program": "The DFT code and BoltzTraP2 26.3.1", "known_error": "In our tests on 28 metals, its plasma frequencies missed the measured ones by 13% in the median and were mostly too high, most of all in the magnets Fe and FeSn, at 1.7 and 2.6 times the measured."}, "notes": ["BoltzTraP2 interpolated the bands from 312 irreducible k-points. The sums over the Fermi surface are at 300 K, without spin–orbit coupling. The plasma frequency is Drude's, unscreened. All electrons are taken to have one mean free path λ, which isn't calculated. Correlations that make electrons heavier are left out.", "These are the figures of the magnetic order that is given, and can change much with that order."], "values": {"plasma_frequency_eV": 3.41, "rms_fermi_velocity_1e5_m_per_s": 5.0, "resistivity_times_mean_free_path_1e-16_ohm_m2": 24.0, "lowest_plasma_frequency_eV": 2.65, "highest_plasma_frequency_eV": 3.73, "resistivity_times_mean_free_path_along_best_axis_1e-16_ohm_m2": 19.1, "resistivity_times_mean_free_path_along_worst_axis_1e-16_ohm_m2": 49.9}, "structure": {"cell": {"a": 3.943, "c": 18.293}, "sites": [["Sr", "1a", 0, 0, 0], ["Sr", "2g", 0, 0, 0.2073], ["Sr", "2h", 0.5, 0.5, 0.3976], ["Zn", "1b", 0, 0, 0.5], ["Zn", "2h", 0.5, 0.5, 0.107]], "relaxed_in": "r²SCAN", "starting_structure": "a calculated one from the Alexandria database"}, "ground_state": {"method": "r²SCAN", "program": "dft", "energy_above_hull_meV_per_atom": null, "magnetic_order": "antiferromagnetic", "kind_of_order_is_decided_in_this_method": false}, "notes_on_the_results": {"notes": ["The plasma frequency is 3.73 eV in the ab plane and 2.65 along c, with a root mean square of 3.41. On their own k-mesh, these sums have 0.63 states per eV and atom at the Fermi level.", "The resistivity times λ is 19.1 × 10⁻¹⁶ Ω m² in the ab plane and 49.9 along c, with a harmonic mean of 24.0.", "The remaining notes are on the crystal's structure and ground state.", "The magnetic order is undecided, since the lowest states are too close to rank with confidence. The spin density's absolute value adds up to 1.18 μB per formula unit, and the moments within atomic spheres, without their signs, to 0.18. Before it's relaxed, this state lies 1.2 meV per atom below the one without spin, and 1.8 on a finer k-mesh. Another pattern of the spins is too close in energy to rank, so the pattern is in doubt, and with it the bands near the Fermi level. DFT often gives a metal weak moments that the real one lacks, so this one's may not be real.", "The energy above the hull has no value, since the competing phases weren't searched for spins that no one atom holds, which could lower them too."]}, "run_times": {"this_property": ["r²SCAN single point with band energies, 2 runs (16 atoms, 162 k-points, spin-polarised): 2.3 min (bands at 64 k-points) and 2.9 min (bands at 28 k-points) on 4 vCPUs (Intel Xeon).", "r²SCAN single point with band energies, 5 runs (16 atoms, 162 k-points, spin-polarised): from 1.8 min (bands at 135 k-points) to 5.2 min (bands at 320 k-points) on 16 vCPUs (Intel Xeon), summing to 16 min.", "BoltzTraP2, band interpolation and Boltzmann transport, 4 runs (16 atoms, 30 bands): from 9 s (28 irreducible k-points) to 18 s (135 irreducible k-points) on 4 vCPUs, summing to 52 s.", "Together these used 4.8 vCPU-hours."]}}